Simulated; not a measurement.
{"formula": "Cu2MnCl6", "space_group": "P2_1/c", "property": "relaxed structure and formation energy", "method": {"name": "r²SCAN+U (U = 3 eV on Cu and 1.7 eV on Mn)", "program": "dft", "known_error": "On oxides, oxysalts and halides of mono- and divalent Cu in our tests, each left out of the fit of its elements' energies, it missed measured formation enthalpies by 0.02 eV per atom on average. Its competing phases and elements may have used any of our builds. Put on one zero, their energies agreed within 0.13 meV per atom in nine of ten, but about one magnetic run in fifty ended in another state."}, "notes": ["A learned potential took the relaxation's first steps, and DFT finished it. No distortion of lower symmetry was looked for, except any that an order of spins or orbitals brings, so the crystal may be unstable against one.", "The hull is built from a list of measured and predicted phases of these elements, in the same method. Most of those were relaxed by a learned potential and then loosely by DFT, which in a few left the potential's cell as it was.", "The energies of the metals with a U, and of O₂, F₂ and Cl₂, each have a shift that is fitted to measured formation enthalpies.", "A label such as Cl1 counts that element's sites, in the structure's order.", "The formation energy is relative to Cu's fitted energy, Mn's fitted energy and Cl₂'s fitted energy.", "Our list of phases has no other structure of this formula, so none was compared.", "In our tests on five chlorides and bromides, the gap in r²SCAN with a U was up to 1.5 eV too narrow.", "r²SCAN+U can choose the wrong magnetic order, or give one to a crystal that really has none.", "Where Cu is beyond divalent, the gap and the moments can be false: r²SCAN with a U gave both to LaCuO₃, whose films are paramagnetic metals (Wang et al., arXiv:2504.07369, 2025)."], "caution": "Some of these results are doubtful; see the notes after them.", "values": {"formation_energy_eV_per_atom": -0.975, "energy_above_hull_meV_per_atom": 71, "band_gap_eV": 0.33, "gap_is_direct": false, "least_direct_gap_eV": 0.38, "density_g_per_cm3": 3.4, "volume_Å3_per_atom": 21.45, "magnetic_order": "antiferromagnetic", "kind_of_order_is_decided_in_this_method": true, "net_moment_μB_per_formula_unit": 0.0, "dimensions_of_bonding": 3, "is_polar": false, "nearest_neighbours_Å": {"Cu–Cl": 2.29, "Mn–Cl": 2.45}, "neighbours": {"Cu": "6 Cl (4 at 2.29 to 2.37 and 2 at 2.70 to 2.91 Å) [CuCl₆ octahedron, uneven bonds, angles 85 to 96°]", "Mn": "6 Cl (2 at 2.45, 2 at 2.46 and 2 at 2.74 Å) [MnCl₆ octahedron, uneven bonds, angles 83 to 97°]", "Cl1": "2 Cu at 2.29 and 2.91 Å and 1 Mn at 2.45 Å", "Cl2": "2 Cu at 2.32 and 2.70 Å and 1 Mn at 2.46 Å", "Cl3": "2 Cu at 2.36 and 2.37 Å (134° apart) and 1 Mn at 2.74 Å"}, "shortest_distances_of_other_pairs_Å": {"Cu–Mn": 3.45, "Cu–Cu": 3.71}, "lowest_mixture_of_other_formulas": [{"formula": "CuCl2", "space_group": "C2/m", "share_of_atoms": 0.667, "formation_energy_eV_per_atom": -0.75, "structure_is_from": "the Materials Project"}, {"formula": "MnCl2", "space_group": "R-3m", "share_of_atoms": 0.333, "formation_energy_eV_per_atom": -1.637, "structure_is_from": "the Materials Project"}], "energy_above_that_mixture_meV_per_atom": 71}, "structure": {"cell": {"a": 6.162, "b": 5.711, "c": 11.989, "beta": 113.8}, "sites": [["Cu", "4e", 0.3417, 0.0139, 0.8317], ["Mn", "2a", 0, 0, 0], ["Cl", "4e", 0.047, 0.243, 0.8433], ["Cl", "4e", 0.3158, 0.7659, -0.0208], ["Cl", "4e", 0.362, 0.2335, 0.1795]], "relaxed_in": "r²SCAN+U (U = 3 eV on Cu and 1.7 eV on Mn)", "before_relaxation": {"source": "a calculated one from the Alexandria database", "space_group": "P2_1/c", "cell": {"a": 6.133, "b": 6.237, "c": 12.362, "beta": 112.37}, "sites": [["Cu", "4e", 0.4409, 0.1347, 0.841], ["Mn", "2a", 0, 0, 0], ["Cl", "4e", 0.0875, 0.1792, 0.8578], ["Cl", "4e", 0.2512, 0.7268, 0.0021], ["Cl", "4e", 0.3727, 0.1784, 0.1686]]}}, "notes_on_the_results": {"notes": ["The crystal's relaxation moved far from the starting structure.", "Through its 6 Cl, Cu shares edges with 1 Cu and 2 Mn, and corners with 4 Cu (Cu–Cl–Cu 134 to 135°) and 2 Mn. Through its 6 Cl, Mn shares edges with 4 Cu, and corners with 4 Cu.", "Occupations of the d shells' natural orbitals, out of 1 for each spin, with U = 3 eV on Cu and 1.7 eV on Mn: Cu, majority 1.00 × 3, 0.99 × 2 and minority 1.00 × 3, 0.99, 0.47; Mn, majority 1.00 × 3, 0.99 × 2 and minority 0.12, 0.07, 0.03 × 2, 0.02.", "The electrons with a U may settle in several states, and this is the lowest that a search found in this cell.", "The band gap is indirect, from the zone-boundary point k = (0.5, 0, −0.5) to the zone-boundary point k = (0.5, 0.5, −0.5). The least direct gap lies at a point near k = (0.27, 0.31, −0.6). Here k is in the reciprocal axes of the conventional cell."]}, "run_times": {"relaxation_and_ground_state": ["The learned potential PET-OMat, first guess at the structure, which DFT may not use (18 atoms): 8 s on 4 vCPUs (Intel Xeon).", "r²SCAN+U single point, 4 runs (18 atoms, spin-polarised): from 17 s (18 k-points, light settings) to 33 s (24 k-points) on 4 vCPUs (Intel Xeon), summing to 1.7 min.", "r²SCAN+U single point, 29 runs (spin-polarised): from 10 s (18 atoms, 60 k-points, light settings) to 78 s (18 atoms, 120 k-points) on 16 vCPUs, summing to 13 min.", "r²SCAN+U search for the lowest filling of the orbitals, 2 runs (18 atoms, 8 k-points, spin-polarised, light settings): 41 s to 5.8 min each on 4 vCPUs (Intel Xeon).", "r²SCAN+U relaxation, 4 runs (18 atoms, spin-polarised): from 44 s (120 k-points, 3 steps) to 2.4 min (96 k-points, 16 steps) on 16 vCPUs (Intel Xeon), summing to 6.2 min.", "r²SCAN+U single point with band energies, 2 runs (18 atoms, 120 k-points, spin-polarised): 51 s (bands at 53 k-points) and 82 s (bands at 199 k-points) on 16 vCPUs (Intel Xeon).", "Together these used 6.4 vCPU-hours."]}}